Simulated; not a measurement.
{"what": "the F 1s, Si 2p and O 1s XPS lines at a defect", "defect": "a dangling bond on Si, backed by three Si", "passivant": "F", "place": "0.6 Å into the Si from interface 1, the upper (001) face of Si under HfO₂", "stack": "HfO₂ on Si(001)", "series": ["XPS lines: one dangling bond's passivants (at H111, a dangling bond on Si, backed by three Si) in a stack of HfO₂ on Si(001), by the passivant"], "model": "The clean cell has 237 atoms and is 10.9 × 10.9 Å in the plane. It repeats 17 Å of Si and 14 Å of amorphous HfO₂, with no vacuum. The cell is a periodic stack of 17 Å of Si(001), at its own r²SCAN lattice in the plane, and 14 Å of amorphous HfO₂, of about 10.0 g/cm³. The channel's two faces have 24 Si–O and 4 Si–H bonds, and 2 Si–Si between their own atoms. The film has just enough oxygen to close every shell. The learned potentials NEP89 and PET-MAD melted the film and cooled it over about 160 ps, with restraints that kept the faces' chosen bonds, the layers and a small dipole, and kept it from crystallising. It was chosen from several such quenches for a clean gap and a weak field in the channel, in r²SCAN. r²SCAN made and undid 24 defects in it, to let it settle, and relaxed its atoms and its period. A real interface has many local structures, and this is only one model.", "method": "XPS binding energies by ΔSCF in VASP 6.6.1, with plane waves to 420 eV and PAW potentials, in the screened hybrid HSE06, the meta-GGA r²SCAN and the GGA PBEsol, each self-consistent. A binding energy is the total energy with one core electron taken from one atom, less the ground state's, with the atoms held. The valence electrons relax about the hole. The hole is spherical and has no spin, and the other core electrons are frozen, so there are no multiplets, spin–orbit splittings, satellites or widths. The structures were relaxed beforehand in our DFT code's HSE06. The runs have the one k-point (¼, ¼, ¼). The electron leaves the cell, and the hole's periodic images are removed by this study's own solution of Komsa and Pasquarello's model, with the layers' calculated optical permittivities. That leaves a lone hole at its nearest interface, with the thick layer on each side going on for ever, and with any layer of under 8.5 Å between them as it is. No layer has free carriers. The defect has the lowest form that a search found near its site, from starts that were built by rule or proposed by learned potentials. It's named as it was built, and its bonds show what it became. Only a few of the added and near atoms have a hole. Most near ones were picked for a bond to an added atom or for the largest change of their potential in our DFT code, so they aren't typical. Each charge has the spin that a search for lower electronic states found in our DFT code, and keeps it with the hole. Of the charges that stayed at the defect, those given are up to three that HSE06 has lowest as the Fermi level crosses the gap of Si, with the one at its top, and the neutral one of a bare O vacancy. None under −4 was tried, and those over +4 only for some impurities and added protons. The defect's own images are removed by that model too, with static permittivities, and its cell is lined up with the clean stack at the far atoms. The PAW files are F, H, Hf_sv_GW, O and Si_GW. VASP's warning from BRMIX comes once, as a charged cell's run starts from neutral atoms' densities, and is harmless there. Where mixing didn't settle, a run went on by direct minimisation, and any error from FEXCP is that first try's.", "known_errors": "Against measurements, this study's HSE06 values (r²SCAN's at metals) were off on average by 0.32 eV (28.4%) in 55 shifts of atoms at interfaces or defects (with the right sign in 50 of the 51 of 0.3 eV or more), 0.33 eV (12.1%) in 16 shifts between layers (with the right sign in 16 of the 16 of 0.3 eV or more) and 0.42 eV (42% of a typical shift of 1 eV) in 38 lines counted from another element's or from a metal's Fermi level. Our marks are 25% with nine right signs in ten for each of the first two groups, and 0.5 eV for the third. By those, the first misses. Without GeO₂'s values, whose miss led us to change Ge's PAW file, the first group was 0.29 eV (26.6%) off, and the first misses. 49 more measured values have no calculated one. A measured peak's assignment to a bonding is itself often inferred, and some were measured on another shell, as Ga's and Ge's 3d. Of the shifts in the first two groups, Si's 36 were 0.20 eV (10.8%) off; O's 12 were 0.50 eV (32.1%) off. As a test of the frozen core, HSE06's shifts between gas molecules were set against all-electron ΔSCF in PySCF: F 1s was, on average over 9 shifts, 0.05 eV (3%) off, mostly too large; Si 2p was, on average over 5 shifts, 0.26 eV (12%) too large; O 1s was, on average over 15 shifts, 0.02 eV (1%) off. In r²SCAN, a cell of twice the area moved six shifts in three clean stacks by up to 0.04 eV (4% of a shift of 1 eV), and a 4 × 4 mesh of k-points by up to 0.01. A shift between two layers includes this model's interface dipole. Its error can only be judged from the band offsets, which have the functional's own error too. In our DFT code's HSE06 its barrier for holes from Si into amorphous HfO₂, as a mean over its interfaces, is 0.20 eV (8%) under the median of 6 laboratories' measurements, which span 0.6 eV. Over this study's defects the size checks average 0.02, 0.03 and 0.07 eV at charges 0, ±1 and ±2 (about 9, 3 and 6% of the initial-state changes), though far-reaching forms have none. At ±3 and ±4, where few have one, the correction for the defect's images averages 0.4 eV (25%). No higher charge has one, so those are the least sure. ", "conventions": "A shift is positive where the binding energy is higher, and counts from a layer's mean line in the clean stack: Si 2p from that of the Si and O 1s from that of the amorphous HfO₂. A mean line is that of the layer's regular inner atoms, with their mean initial state and the mean screening of up to three of them. A shift's initial-state part is that of the core's Kohn–Sham level in the ground state, and its final-state part is the rest, which comes from how the hole is screened. Each binding energy is calculated as a difference from the same line in a gas, and put on an absolute scale by the measured F 1s at 694.23 eV in HF (as given in Huang, J. Chem. Theory Comput., 20, 7990, 2024), Si 2p at 107.3 eV in SiH₄ (as given in Ozaki, arXiv:1607.05544, 2016) and O 1s at 539.9 eV in H₂O (as given in Huang, J. Chem. Theory Comput., 20, 7990, 2024). A shift uses no measured value. The valence edge of Si is its bulk's, at the layer's middle in the clean stack, in each functional's own bands, and a crystal's includes spin–orbit coupling. Its distance from this cell's last filled level is our DFT code's, with r²SCAN's for PBEsol. A measurement from the Fermi level is higher by that level's height over the edge. An IAO charge is an atom's charge in our DFT code's intrinsic atomic orbitals, in HSE06, without the hole. Atoms keep their numbers in the clean stack. A depth counts from the plane that divides two layers, which an interface's own atoms can lie on either side of. Interface 1 is the upper (001) face of Si under HfO₂. Interface 2 is the lower (001) face of Si under HfO₂. Added atoms follow the last. A change is an atom's binding energy with the defect, less its own in the clean stack. Places in Å count from the defect's centre, with z across the layers.", "mean_lines_of_the_clean_stack": [{"line": "Si 2p", "layer": "Si", "inner_atoms": 72, "of_which_a_hole_counts_in_the_mean": 1, "shift_eV": "the zero", "Si 2p binding energy from the valence edge of Si, eV": {"HSE06": 99.17, "r²SCAN": 99.31, "PBEsol": 99.63}, "standard_deviation_of_their_initial_state_shifts_in_PBEsol_eV": 0.08, "slope_of_the_layer's_initial_state_shifts_along_z_in_PBEsol_eV_per_nm": 0.1, "part of the line that is screening by the other layers, in the continuum model, eV": 0.02}, {"line": "O 1s", "layer": "amorphous HfO₂", "inner_atoms": 57, "of_which_a_hole_counts_in_the_mean": 3, "shift_eV": "the zero", "O 1s binding energy from the valence edge of Si, eV": {"HSE06": 529.99, "r²SCAN": 530.26, "PBEsol": 530.58}, "standard_deviation_of_their_initial_state_shifts_in_PBEsol_eV": 0.27, "slope_of_the_layer's_initial_state_shifts_along_z_in_PBEsol_eV_per_nm": 0.28, "part of the line that is screening by the other layers, in the continuum model, eV": -0.06}], "the_same_atoms_in_the_clean_stack": [{"atom": "Si100", "place": "0.6 Å into the Si from interface 1", "bonds_angstrom": {"H111": 1.479, "Si91": 2.344, "Si92": 2.364, "Si99": 2.404}, "iao_charge": 0.05, "Si 2p shift, eV": {"HSE06": 0.0, "r²SCAN": 0.01, "PBEsol": -0.05}, "parts_of_PBEsol's_shift_eV": {"initial_state": -0.19, "final_state": 0.14}}, {"atom": "O192", "place": "2.3 Å into the amorphous HfO₂ from interface 1", "bonds_angstrom": {"Hf182": 2.097, "Hf224": 2.124, "Hf154": 2.139}, "bond_angles_degrees": [94, 119, 122], "iao_charge": -0.82, "O 1s shift, eV": {"HSE06": -0.07, "r²SCAN": -0.08, "PBEsol": -0.09}, "parts_of_PBEsol's_shift_eV": {"initial_state": 0.06, "final_state": -0.15}}], "with_the_defect": [{"charge": "0", "net_spin_moment_mu_B": 0, "Fermi levels at which our DFT code's HSE06 has it lowest of the charges that stayed at the defect, in eV over the valence edge of Si where that layer comes nearest, in a gap of 1.13 eV": [0.0, 1.13], "place": "0.1 Å into the amorphous HfO₂ from interface 1", "new_bonds_angstrom": {"Si100–F238": 1.61}, "atoms_with_a_hole": [{"atom": "F238", "which": "added", "place": "0.9 Å into the amorphous HfO₂ from interface 1", "bonds_angstrom": {"Si100": 1.614}, "iao_charge": -0.53, "F 1s binding energy from the valence edge of Si, eV": {"HSE06": 684.94, "r²SCAN": 685.28, "PBEsol": 685.37}}, {"atom": "Si100", "which": "bonded to the added F", "place": "0.7 Å into the Si from interface 1", "bonds_angstrom": {"F238": 1.614, "Si91": 2.344, "Si92": 2.372, "Si99": 2.402}, "iao_charge": 0.57, "Si 2p shift, eV": {"HSE06": 1.1, "r²SCAN": 1.09, "PBEsol": 0.95}, "parts_of_PBEsol's_shift_eV": {"initial_state": 0.7, "final_state": 0.25}, "change_eV": {"HSE06": 1.1, "r²SCAN": 1.08, "PBEsol": 1.0}, "parts_of_PBEsol's_change_eV": {"initial_state": 0.89, "final_state": 0.11}}, {"atom": "O192", "which": "3.1 Å from the defect's centre", "place": "2.4 Å into the amorphous HfO₂ from interface 1", "bonds_angstrom": {"Hf182": 2.084, "Hf154": 2.109, "Hf224": 2.123}, "bond_angles_degrees": [95, 121, 122], "iao_charge": -0.8, "O 1s shift, eV": {"HSE06": -0.11, "r²SCAN": -0.1, "PBEsol": -0.13}, "parts_of_PBEsol's_shift_eV": {"initial_state": -0.05, "final_state": -0.08}, "change_eV": {"HSE06": -0.04, "r²SCAN": -0.02, "PBEsol": -0.03}, "parts_of_PBEsol's_change_eV": {"initial_state": -0.1, "final_state": 0.07}}], "near_atoms_angstrom": {"Si100": [-0.02, -0.25, -0.77], "F238": [0.02, 0.25, 0.77], "Si91": [-0.83, 1.59, -1.97], "Si99": [-1.64, -2.02, -0.67], "Si92": [1.99, -1.11, -1.7], "O192": [2.04, 0.05, 2.27], "O110": [-1.97, -2.43, 0.85], "O164": [-0.24, 2.51, 2.25], "Hf224": [1.76, 2.16, 2.38], "O112": [3.06, 2.07, 0.62], "Si97": [-2.5, 2.76, -0.79], "Si96": [-3.38, -1.07, -1.95], "Si83": [-2.16, 0.3, -3.41], "Si84": [0.7, -2.41, -3.25], "O157": [-2.69, 0.92, 2.98], "Hf182": [1.42, -1.21, 3.81], "Si89": [-0.63, -3.77, -1.85], "O210": [-0.4, -0.18, 4.26], "Hf168": [-1.06, 1.75, 4.14]}, "PBEsol's initial-state changes of the near atoms' lines, with no hole, eV": {"Si100 2p": 0.89, "Si91 2p": -0.03, "Si99 2p": -0.04, "Si92 2p": 0.03, "O192 1s": -0.1, "O110 1s": 0.02, "O164 1s": -0.07, "Hf224 4f": 0.03, "O112 1s": -0.01, "Si97 2p": 0.04, "Si96 2p": 0.02, "Si83 2p": 0.03, "Si84 2p": 0.07, "O157 1s": -0.02, "Hf182 4f": -0.03, "Si89 2p": 0.01, "O210 1s": -0.03, "Hf168 4f": -0.03}}], "agreement_of_the_functionals_on_the_changes": {"margin": 0.1, "all methods": {"on_each_atom's_sign": {"agree": 1, "disagree": 0, "too_close_to_tell": 1}, "on_each_pair's_order": {"agree": 1, "disagree": 0}}, "r²SCAN against HSE06": {"on_each_atom's_sign": {"agree": 1, "disagree": 0, "too_close_to_tell": 1}, "on_each_pair's_order": {"agree": 1, "disagree": 0}, "mean_difference": 0.0, "mean_absolute_difference_as_percent_of_the_mean_size": 3.5, "mean_absolute_difference_in_changes_between_atoms_as_percent_of_their_mean_size": 3.5}, "PBEsol against HSE06": {"on_each_atom's_sign": {"agree": 1, "disagree": 0, "too_close_to_tell": 1}, "on_each_pair's_order": {"agree": 1, "disagree": 0}, "mean_difference": -0.045, "mean_absolute_difference_as_percent_of_the_mean_size": 9.6, "mean_absolute_difference_in_changes_between_atoms_as_percent_of_their_mean_size": 9.6}}, "median minutes for one hole on 32 CPUs, with each functional starting from the last one's orbitals": {"PBEsol": 6.3, "r²SCAN": 7.0, "HSE06": 34.8}, "run_times": ["single points of the ground state in VASP, in PBEsol, then r²SCAN, then HSE06, 2 runs (237 atoms): 3,259 to 3,917 s each on 32 vCPUs (AMD EPYC).", "single points with a core hole in VASP, in PBEsol, then r²SCAN, then HSE06, 9 runs (237 atoms): 1,844 to 3,948 s each on 32 vCPUs (AMD EPYC, Intel Xeon)."]}